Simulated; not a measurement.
{"formula": "YCr2Al20", "space_group": "Fd-3m", "property": "orbital make-up of the electronic states", "method": {"name": "r²SCAN, with Löwdin's projections of the states", "program": "our DFT code", "known_error": "In our tests on 61 crystals, our DFT code and VASP agreed within 0.05 eV on a centre and 1 point on a share nine times in ten, but another choice of orbitals often changes a share by 10 to 60% of itself, and typically moves a centre by 0.1 eV, or by 0.3 for an early metal's d and 0.7 for a metal's p."}, "notes": ["Our DFT code projects the states on free atoms' orbitals, made orthogonal by Löwdin's method, and our own script averages over energy, so counts and shares are approximate.", "A shell's centre is the mean energy of the middle 80% of its filled states, over all its element's atoms, and its marks are the means around their 10% and 90% points. Its count includes its share of the bonds, so a formally empty shell has one too.", "Energies are from the Fermi level, and states are counted down to −17 eV. A shell may have gaps between its marks, so its centre is a mean and needn't be a level. Weight in a distant band can pull a mark far out, and the centre too.", "Densities of states are of both spins, and are converged to about 5%, except beside narrow peaks and in dips. Those at the Fermi level are averaged over about 0.1 eV, so beside a steep edge they take in its tail.", "The rest of the states lies in shells that aren't named, such as most elements' outer s, or in no orbital, as between the atoms. Most metals' empty p shells aren't projected on, so their neighbours' counts and shares take in part of that weight.", "The d shell of Y is wide enough to take in part of the neighbours' states, so its weight in the filled states and at the Fermi level can be too high.", "The remaining notes are on the crystal's structure and ground state.", "r²SCAN puts the magnetic metals Cr, Fe and Co too low in energy beside many of their compounds, so one that has been made can seem unstable, most of all where that element is among its competing phases.", "r²SCAN can give a metal moments that are too large, or that the real one lacks, and can choose the wrong order."], "values": {"filled_shells": {"Y 4d": {"electrons_per_atom": 2.5, "centre_eV": -3.0, "lower_mark_eV": -6.2, "upper_mark_eV": -0.6}, "Cr 3d": {"electrons_per_atom": 5.6, "centre_eV": -2.26, "lower_mark_eV": -4.6, "upper_mark_eV": -0.6}, "Al 3p": {"electrons_per_atom": 2.1, "centre_eV": -4.43, "lower_mark_eV": -8.8, "upper_mark_eV": -1.1}}, "states_at_the_fermi_level_per_eV_per_atom": 0.42, "mean_states_per_eV_per_atom_in_ranges_from_the_fermi_level": {"−1.5 to 0 eV": 0.35, "−0.3 to 0 eV": 0.37, "0 to 0.3 eV": 0.37, "0 to 1.5 eV": 0.48}, "shares_at_the_fermi_level_percent": {"Al 3p": 46, "Cr 3d": 19, "Y 4d": 6, "the rest": 29}, "states_at_the_fermi_level_per_eV_per_atom_of_its_element": {"Y 4d": 0.55, "Cr 3d": 0.93, "Al 3p": 0.23}}, "structure": {"origin_choice": 2, "cell": {"a": 14.351}, "sites": [["Y", "8a", 0.125, 0.125, 0.125], ["Cr", "16d", 0.5, 0.5, 0.5], ["Al", "16c", 0, 0, 0], ["Al", "48f", 0.4885, 0.125, 0.125], ["Al", "96g", 0.0584, 0.0584, 0.3264]], "relaxed_in": "r²SCAN", "starting_structure": "a calculated one from the Materials Project"}, "ground_state": {"method": "r²SCAN", "program": "our DFT code", "energy_above_hull_meV_per_atom": 10, "magnetic_order": "ferromagnetic"}, "notes_on_the_results": {"notes": ["Within 1.5 eV of the Fermi level the density of states, per eV and atom and averaged over about 0.1 eV, is highest (0.57) at +0.80 eV. Within 1.5 eV of the Fermi level it is lowest (0.25) at −1.10 eV."]}, "run_times": {"this_property": ["Our DFT code, r²SCAN single point with density of states (46 atoms, 5×5×5 k-mesh, 8×8×8 k-mesh for the density of states, spin-polarised): 2.6 min on 16 vCPUs (Intel Xeon)."]}}